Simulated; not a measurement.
{"formula": "Na2Cr2SbS6", "space_group": "C2/m", "property": "effective masses", "method": {"name": "r²SCAN without spin–orbit coupling or phonons, as the bare bands' conductivity masses, averaged over each edge's carriers at 300 K", "program": "The DFT code and BoltzTraP2 26.3.1", "known_error": "We have no test on magnets, whose masses depend strongly on the functional."}, "notes": ["A carrier's mass is the harmonic mean over directions.", "The distance to the next band is the least at one k-point, among the states within 0.1 eV of the edge.", "A density-of-states mass is that of one band with both spins which would hold as many carriers.", "The moments are held in their order, which a real crystal may have lost at 300 K. Another order, even of nearly the same energy, can halve or double a heavy mass.", "Values are capped at 50 mₑ. A heavier mass is only rough, and the interpolation's noise can make it far too light.", "Coordinates of k are in the reciprocal axes of the conventional cell.", "The remaining notes are on the crystal's structure and ground state.", "r²SCAN can choose the wrong magnetic order, or give one to a crystal that really has none."], "caution": "Some of these results are doubtful; see the notes after them.", "values": {"electron_mass_mₑ": 2.0, "electron_masses_by_direction_mₑ": {"at 7° from a": 1.6, "along b": 1.9, "at 7° from the normal to the ab plane": 2.7}, "electron_density_of_states_mass_mₑ": 1.8, "effective_density_of_conduction_states_at_300_K_per_cm3": 5.9e+19, "conduction_bottom_at": "near k = (0.6, 0.01, −0.56)", "distance_to_the_next_conduction_band_of_its_spin_eV": 0.71, "distance_to_the_conduction_bottom_of_the_other_spin_eV": 1.27, "hole_mass_mₑ": 1.5, "hole_masses_by_direction_mₑ": {"along b": 0.78, "along a": 1.4, "normal to the ab plane": "over 50"}, "hole_density_of_states_mass_mₑ": 3.5, "effective_density_of_valence_states_at_300_K_per_cm3": 1.7e+20, "valence_top_at": "near k = (0.01, 0.34, 0.02)", "distance_to_the_next_valence_band_of_its_spin_eV": 1.22, "distance_to_the_valence_top_of_the_other_spin_eV": 1.08}, "structure": {"cell": {"a": 6.246, "b": 10.944, "c": 6.932, "beta": 106.94}, "sites": [["Na", "4g", 0, 0.1617, 0], ["Cr", "4h", 0, 0.3327, 0.5], ["Sb", "2c", 0, 0, 0.5], ["S", "4i", 0.2893, 0, 0.2963], ["S", "8j", 0.2405, 0.1783, 0.7011]], "relaxed_in": "r²SCAN", "starting_structure": "a calculated one from the Alexandria database"}, "ground_state": {"method": "r²SCAN", "program": "dft", "energy_above_hull_meV_per_atom": 1, "magnetic_order": "ferromagnetic", "kind_of_order_is_decided_in_this_method": false}, "notes_on_the_results": {"notes": ["Holes, whose edge lies at a point near k = (0.01, 0.34, 0.02): 0.78 mₑ along b, 1.36 along a and 57 normal to the ab plane, with a harmonic mean of 1.48. Their density-of-states mass, that of one band with both spins which would hold as many carriers as all their valleys do, is 3.51 mₑ. At the edge's own wavevector, the next band of its spin lies 1.42 eV lower. Among the states within 0.1 eV of the edge, that vertical distance falls to about 1.22 eV. The other spin's edge lies about 1.08 eV lower.", "The real crystal may be a metal, without these band edges.", "The remaining notes are on the crystal's structure and ground state.", "The magnetic order is undecided, since the lowest states are too close to rank with confidence.", "Without a U, the gap in r²SCAN of a compound with moments on an open d shell can be several times too narrow."]}, "run_times": {"this_property": ["r²SCAN single point with band energies, 6 runs (11 atoms, 192 k-points, spin-polarised): from 7 s (bands at 2 k-points) to 33 s (bands at 256 k-points) on 16 vCPUs, summing to 2.1 min.", "BoltzTraP2, band interpolation and Boltzmann transport (11 atoms, 2 bands, 567 irreducible k-points): 5 s on 4 vCPUs (AMD EPYC).", "Together these used 34 vCPU-minutes."]}}